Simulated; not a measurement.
{"formula": "Cs2S3", "space_group": "Cmc2_1", "property": "band gap under pressure", "method": {"name": "r²SCAN+rVV10, from cells of slightly less and more volume with the shape and atoms relaxed, at 0 K", "program": "dft", "known_error": "In our tests of r²SCAN on nine mostly stiff crystals without moments, the gap's dE/d ln V was on average 1.0 eV from the measured one and its dE/dP 7 meV per GPa, though a soft crystal's error per GPa can be many times that."}, "notes": ["The remaining notes are on the crystal's structure and ground state.", "The gap in r²SCAN+rVV10 is typically 20 to 30% too narrow, by our tests."], "caution": "Some of these results are doubtful; see the notes after them.", "structure": {"cell": {"a": 7.619, "b": 11.006, "c": 7.957}, "sites": [["Cs", "4a", 0, 0.0704, 0], ["Cs", "4a", 0, 0.3983, 0.7738], ["S", "4a", 0, 0.2938, 0.3053], ["S", "8b", 0.2204, 0.3346, 0.1599]], "relaxed_in": "r²SCAN+rVV10", "starting_structure": "a measured one from the Crystallography Open Database"}, "values": {"gap_slope_with_pressure_meV_per_GPa": 5.2, "gap_slope_with_log_volume_eV": -0.08, "least_direct_gap_slope_with_log_volume_eV": -0.14, "hydrostatic_bulk_modulus_GPa": 15.3}, "ground_state": {"method": "r²SCAN+rVV10", "program": "dft", "energy_above_hull_meV_per_atom": 0, "band_gap_eV": 1.62, "magnetic_order": "none"}, "notes_on_the_results": {"notes": ["With 2% less and more volume (steps of 0.02 in ln V), and the shape and atoms relaxed, the pressure changes by +0.32 and −0.29 GPa, which is a bulk modulus of 15.3 GPa. Each 1% of volume changes a by 0.29%, b by 0.22% and c by 0.48%.", "The r²SCAN+rVV10 gap changes by +1 meV when squeezed and by −2 meV when stretched, so dE/d ln V is −0.08 eV and dE/dP is 5.2 meV per GPa.", "The least direct gap changes by +2 meV when squeezed and by −3 meV when stretched, so its dE/d ln V is −0.14 eV and its dE/dP is 9.4 meV per GPa.", "A slope of under 1 eV in the volume is within the method's error, so even its sign is unsure."]}, "run_times": {"this_property": ["r²SCAN+rVV10 relaxation in a fixed cell, 8 runs (10 atoms, 128 k-points): from 12 s (3 steps) to 21 s (5 steps) on 16 vCPUs (AMD EPYC), summing to 2.2 min.", "r²SCAN+rVV10 single point with band energies, 3 runs (10 atoms, 36 k-points, bands at 38 k-points): 19 to 26 s each on 4 vCPUs (AMD EPYC), summing to 65 s.", "Together these used 40 vCPU-minutes."]}}